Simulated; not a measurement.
{"formula": "Sr2Sb2S5", "space_group": "Ima2", "property": "orbital make-up of the electronic states", "method": {"name": "r²SCAN+rVV10, with Löwdin's projections of the states", "program": "our DFT code", "known_error": "In our tests on 61 crystals, our DFT code and VASP agreed within 0.05 eV on a centre and 1 point on a share nine times in ten, but another choice of orbitals often changes a share by 10 to 60% of itself, and typically moves a centre by 0.1 eV, or by 0.3 for an early metal's d and 0.7 for a metal's p."}, "notes": ["Our DFT code projects the states on free atoms' orbitals, made orthogonal by Löwdin's method, and our own script averages over energy, so counts and shares are approximate.", "A shell's centre is the mean energy of the middle 80% of its filled states, over all its element's atoms, and its marks are the means around their 10% and 90% points. Its count includes its share of the bonds, so a formally empty shell has one too.", "Energies are from the valence-band top, and states are counted down to −17 eV. A shell may have gaps between its marks, so its centre is a mean and needn't be a level. Weight in a distant band can pull a mark far out, and the centre too.", "The shares of the highest filled and the lowest empty state are means over any states that are degenerate with them. Those within 0.3 eV can differ, since a flatter band nearby can outweigh that state.", "The rest of the states lies in shells that aren't named, such as most elements' outer s, or in no orbital, as between the atoms. Most metals' empty p shells aren't projected on, so their neighbours' counts and shares take in part of that weight.", "The empty d shell of Sr is projected on for the shares, and not for the counts.", "The d shell of Sr is wide enough to take in part of the neighbours' states, so its weight in the filled states can be too high.", "These states are calculated without spin–orbit coupling, which would split Sb 5p.", "The remaining notes are on the crystal's structure and ground state.", "Without spin–orbit coupling, a narrow gap in r²SCAN+rVV10 of a compound of Sb, Te, Hg or Tl can be too wide as well as too narrow."], "values": {"filled_shells": {"Sb 5s": {"electrons_per_atom": 1.8, "centre_eV": -9.07, "lower_mark_eV": -14.2, "upper_mark_eV": -1.7}, "Sb 5p": {"electrons_per_atom": 2.5, "centre_eV": null, "lower_mark_eV": null, "upper_mark_eV": -2.0}, "S 3p": {"electrons_per_atom": 4.9, "centre_eV": -3.06, "lower_mark_eV": -5.5, "upper_mark_eV": -1.6}}, "shares_within_0.3_eV_of_the_valence_band_top_percent": {"S 3p": 49, "Sb 5s": 23, "Sb 5p": 19, "Sr 4d": 5, "the rest": 4}, "shares_within_0.3_eV_of_the_conduction_band_bottom_percent": {"Sb 5p": 61, "S 3p": 16, "Sr 4d": 4, "Sb 5s": 1, "the rest": 18}, "shares_of_the_highest_filled_state_percent": {"S 3p": 51, "Sb 5s": 25, "Sb 5p": 16, "Sr 4d": 5, "the rest": 3}, "shares_of_the_lowest_empty_state_percent": {"Sb 5p": 64, "S 3p": 13, "Sr 4d": 4, "Sb 5s": 1, "the rest": 20}}, "structure": {"cell": {"a": 17.607, "b": 7.479, "c": 7.547}, "sites": [["Sr", "8c", 0.1124, 0.0017, 0], ["Sb", "4a", 0, 0, 0.4792], ["Sb", "4b", 0.25, 0.4989, 0.0554], ["S", "4b", 0.25, 0.7038, 0.4336], ["S", "8c", 0.0305, 0.7245, 0.208], ["S", "8c", 0.1462, 0.1292, 0.3766]], "relaxed_in": "r²SCAN+rVV10", "starting_structure": "a calculated one from the Alexandria database"}, "ground_state": {"method": "r²SCAN+rVV10", "program": "our DFT code", "energy_above_hull_meV_per_atom": 115, "magnetic_order": "none"}, "notes_on_the_results": {"notes": ["Part of Sb 5p lies far down, among the s bands, which pull its lower mark down to −12.9 eV, and can pull its centre too, which comes out at −5.23 eV, so neither is given as a value.", "The remaining notes are on the crystal's structure and ground state.", "Another structure of this formula, one built by analogy with a form of Ca₂Sb₂S₅, in space group P2_1/c, lies 113 meV per atom below the crystal."]}, "run_times": {"this_property": ["Our DFT code, r²SCAN+rVV10 single point with density of states, 2 runs (18 atoms, 5×5×5 k-mesh, 8×8×8 k-mesh for the density of states): 56 s to 1.8 min each on 16 vCPUs.", "Of these, the runs added for the analysis of the shells (methods run: r²SCAN+rVV10) used 15 vCPU-minutes.", "Of these, the runs added for the analysis of the band edges (methods run: r²SCAN+rVV10) used 29 vCPU-minutes.", "A calculation may also rest on runs that weren't added for it."]}}